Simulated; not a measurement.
{"material": "amorphous SiO₂/largely crystalline HfO₂ with an oxide layer of 75% Mg and 25% Pr", "family": "dipole layers between amorphous silica and largely crystalline hafnia", "design": {"dopant": "Mg", "codopant": "Pr", "share": 25}, "added_cations_1e14_per_cm2": {"Mg": 5.44, "Pr": 1.81}, "method": "Learned potentials made this structure. NEP89 quenched the two films, and PET-MAD relaxed them, and then, with every mass set to 25 u, melted the middle of the stack at 5000 K, held it at 3200 K for 4.5 ps, cooled it to 1400 K in 9 ps and then to 100 K, and relaxed it. r²SCAN in our DFT code at 500 eV (PAW, Γ point, dipole correction) then relaxed it for up to 12 steps, towards 0.12 eV/Å. Atoms tagged 0 stayed where the potentials put them, and those tagged 2 moved as one body. The undoped stacks' and crystalline oxides' values were calculated beforehand in our DFT code, with the same PAW files. A threshold shift is the vacuum step of a blank, which is the same stack with a layer of HfO₂, less this stack's. The learned potential is poor for open 4f shells, so it melted La in place of Pr, and only the DFT relaxation tells the two apart. There Pr is trivalent, with its 4f electrons held in the core, so their levels are left out of the gap.", "check_against_measurements": "This method missed its check: for six elements, differences between mean shifts were 0.32 V off, where 0.25 was allowed and predicting no change gives 0.44. That supports a large change's direction, and not its size. The other quantities are unchecked. No measured shift was compared for Pr.", "limits": "There is no silicon channel, gate metal or fixed charge, and the layer was put at the interface by hand. The potentials have no explicit long-range electrostatics. PET-MAD's energies favour large dipoles more than r²SCAN's do, so it probably exaggerates differences between layers. The slab's free faces can set its gap. The melt's height is fixed by an assumed volume for each oxide, which the added thickness mostly repeats.", "note": "This is one small glass. Its step scatters from glass to glass by 0.6 to 1.2 V, depending on the layer, so only the mean of many is a prediction. A state's shares are as our DFT code divides it among the atoms, and another division would give other shares.", "caution": "Some of these results are doubtful; see the notes after them.", "zero_of_the_shifts": "The blank only adds HfO₂ to HfO₂, which should shift nothing, yet its vacuum step lies 0.26 ± 0.05 V from that of the stack with no layer, for an unknown cause. So the zero of these shifts is unsure by about that much, and those from the blank were mostly more negative than the measured ones.", "threshold_shift_of_all_cells_V": {"mean": -0.412, "standard_error": 0.072, "cells": 128, "mean_from_the_stack_with_no_layer": -0.147}, "r2SCAN": {"vacuum_step_hafnia_less_silica_eV": -0.722, "slab_gap_eV": 4.336, "highest_filled_state_shares": {"Si": 0.0, "O": 0.96, "Hf": 0.04, "Mg": 0.0, "Pr": 0.0}, "lowest_empty_state_shares": {"Si": 0.02, "O": 0.52, "Hf": 0.38, "Mg": 0.03, "Pr": 0.05}, "threshold_shift_V": -0.239, "largest_force_left_eV_per_angstrom": 0.104, "dopants": {"Mg": {"effective_coordination_number": 4.28, "oxygen_bond_angstrom": 2.03, "share_of_its_oxygens_on_Si": 0.76, "share_of_its_oxygens_on_Hf": 0.33}, "Pr": {"effective_coordination_number": 6.85, "oxygen_bond_angstrom": 2.502, "share_of_its_oxygens_on_Si": 0.47, "share_of_its_oxygens_on_Hf": 0.67}}, "Si_O_Si_bridges": 41, "oxygens_on_one_Si": 14, "O_O_bonds": 0}, "structure_from_the_learned_potentials": {"cell_angstrom": [10.5, 10.5, 28.0], "elements": "Si O Si O O Si Si O Si O O O O Si O Si O O O O Si O Si O O Si Si Si O O O O Si O O Si O O O Si O O O Si O Si O O O O O O O Si Si O O O O O O O Si Si Si O Si O O Si O O Hf Hf Hf Hf Hf O O O Hf Hf O Hf Hf O O O O O O Hf O O O O O O Hf Hf O Hf O O O O O O Hf O O O Hf O Hf O Hf Hf O O O O O Hf O Hf O O O O O Hf Hf O Hf Hf O O O O O O O O Mg Pr O O O O Mg Mg Mg O O O Mg Mg O O Pr", "tags": "11110010100100000000010111100001010100101010001010110011000111111111001122212222211122112112121211111212111212122212112122121212122112212111212211111111111111111", "positions_angstrom": [[7.075, 4.781, 9.0], [3.734, 2.064, 9.549], [5.218, 8.503, 13.453], [0.687, 9.795, 12.728], [0.617, 8.298, 5.671], [5.634, 7.336, 8.352], [5.333, 3.892, 11.456], [6.863, 6.361, 8.802], [1.227, 0.784, 13.035], [8.092, 10.269, 7.748], [0.619, 5.64, 5.807], [4.998, 7.964, 9.699], [3.835, 1.949, 5.181], [0.667, 4.243, 6.637], [4.625, 6.351, 7.526], [8.202, 0.136, 6.153], [4.425, 3.103, 7.423], [7.179, 9.641, 5.341], [0.771, 4.534, 8.236], [8.822, 2.155, 8.382], [4.677, 1.736, 8.261], [5.876, 4.168, 9.908], [8.435, 2.931, 7.015], [2.462, 8.653, 9.921], [1.89, 6.314, 12.514], [2.513, 5.212, 11.501], [3.14, 1.077, 10.69], [1.352, 7.004, 6.267], [7.817, 1.752, 6.03], [5.42, 7.312, 5.18], [9.778, 3.491, 6.315], [10.438, 9.141, 10.273], [3.579, 0.453, 5.824], [9.449, 4.258, 12.1], [2.006, 3.444, 6.205], [3.946, 8.768, 10.61], [9.753, 10.49, 5.673], [1.272, 7.04, 7.901], [4.162, 8.353, 12.178], [5.799, 8.831, 5.746], [4.328, 10.38, 10.669], [2.869, 7.014, 5.719], [2.613, 1.191, 12.25], [7.788, 0.97, 8.796], [6.238, 1.427, 8.585], [0.658, 9.84, 6.169], [8.432, 4.698, 9.862], [2.009, 0.063, 5.614], [0.078, 6.11, 10.25], [0.725, 9.852, 7.778], [7.868, 0.534, 10.348], [0.428, 3.9, 14.166], [3.978, 0.544, 7.402], [3.627, 3.347, 6.027], [7.467, 0.13, 13.751], [0.071, 1.854, 12.416], [5.976, 8.555, 7.339], [4.214, 4.76, 5.428], [7.401, 4.099, 7.538], [1.564, 3.881, 11.668], [5.945, 10.006, 13.347], [1.763, 0.576, 9.92], [9.205, 5.523, 10.993], [1.169, 5.87, 9.049], [0.309, 3.476, 12.601], [4.04, 4.856, 11.846], [1.178, 9.65, 9.386], [8.73, 6.818, 11.74], [4.566, 9.791, 5.263], [4.319, 6.324, 5.923], [6.321, 7.329, 13.405], [2.515, 5.683, 9.932], [6.932, 4.379, 21.288], [9.52, 2.626, 22.387], [4.269, 9.628, 22.38], [1.274, 6.014, 14.577], [9.522, 9.626, 22.384], [8.373, 0.88, 22.812], [5.523, 6.127, 20.804], [2.802, 6.128, 21.0], [1.686, 4.379, 21.291], [5.196, 6.205, 18.621], [8.913, 5.664, 17.82], [2.575, 4.578, 17.172], [9.519, 6.125, 22.386], [5.564, 4.382, 22.763], [9.715, 0.042, 17.42], [6.526, 2.544, 17.042], [0.313, 7.881, 22.753], [4.266, 8.114, 18.539], [6.659, 7.734, 19.152], [1.686, 7.879, 21.283], [1.445, 7.786, 19.124], [8.372, 4.379, 22.815], [1.728, 9.613, 17.097], [0.312, 4.374, 22.761], [7.44, 4.445, 15.05], [1.529, 0.716, 19.148], [3.348, 8.276, 16.576], [2.729, 0.864, 17.589], [4.245, 10.101, 16.9], [6.935, 7.874, 21.285], [7.491, 1.526, 12.94], [2.799, 2.631, 21.003], [6.876, 0.952, 19.098], [4.26, 1.096, 18.852], [9.557, 8.018, 18.391], [0.274, 2.621, 20.805], [5.524, 2.712, 18.773], [8.054, 6.125, 20.993], [6.403, 6.098, 16.975], [5.52, 2.637, 20.804], [6.936, 0.879, 21.285], [2.799, 9.63, 20.992], [0.397, 9.532, 18.71], [5.562, 0.88, 22.752], [7.96, 0.918, 17.187], [5.464, 9.729, 18.638], [8.373, 7.872, 22.812], [9.15, 2.705, 16.739], [8.048, 2.631, 20.998], [3.122, 7.883, 22.81], [10.304, 7.204, 13.809], [4.27, 2.63, 22.39], [1.547, 4.696, 18.998], [1.683, 0.879, 21.285], [1.112, 0.981, 14.642], [3.122, 0.877, 22.811], [2.98, 4.917, 15.076], [0.271, 9.63, 20.799], [5.563, 7.879, 22.756], [7.877, 7.598, 17.376], [7.802, 4.205, 16.973], [3.122, 4.382, 22.82], [4.271, 6.129, 22.389], [0.217, 6.177, 18.625], [5.522, 9.625, 20.797], [3.728, 6.308, 17.106], [1.85, 7.769, 15.322], [6.737, 4.378, 19.075], [0.278, 6.124, 20.806], [6.361, 4.431, 12.58], [0.313, 0.874, 22.759], [8.045, 9.626, 21.003], [0.403, 2.548, 15.701], [5.325, 5.536, 14.582], [8.448, 7.917, 15.552], [2.112, 2.6, 16.796], [8.522, 9.564, 13.111], [5.002, 2.351, 11.665], [9.398, 10.36, 11.459], [6.176, 0.884, 11.48], [0.349, 7.767, 11.877], [4.236, 4.201, 18.362], [0.883, 5.648, 16.663], [7.863, 0.426, 15.267], [7.776, 3.446, 13.367], [8.294, 7.5, 13.538], [6.997, 9.533, 17.365], [4.474, 8.163, 14.861], [10.421, 9.218, 15.128]]}, "structure_after_r2SCAN": {"cell_angstrom": [10.5, 10.5, 28.0], "elements": "Si O Si O O Si Si O Si O O O O Si O Si O O O O Si O Si O O Si Si Si O O O O Si O O Si O O O Si O O O Si O Si O O O O O O O Si Si O O O O O O O Si Si Si O Si O O Si O O Hf Hf Hf Hf Hf O O O Hf Hf O Hf Hf O O O O O O Hf O O O O O O Hf Hf O Hf O O O O O O Hf O O O Hf O Hf O Hf Hf O O O O O Hf O Hf O O O O O Hf Hf O Hf Hf O O O O O O O O Mg Pr O O O O Mg Mg Mg O O O Mg Mg O O Pr", "tags": "11110010100100000000010111100001010100101010001010110011000111111111001122212222211122112112121211111212111212122212112122121212122112212111212211111111111111111", "positions_angstrom": [[7.149, 4.797, 8.984], [3.737, 2.118, 9.529], [5.418, 8.541, 13.303], [0.835, 9.841, 12.589], [0.617, 8.298, 5.671], [5.634, 7.336, 8.352], [5.466, 3.857, 11.408], [6.863, 6.361, 8.802], [1.34, 0.827, 12.924], [8.092, 10.269, 7.748], [0.619, 5.64, 5.807], [5.02, 7.963, 9.693], [3.835, 1.949, 5.181], [0.667, 4.243, 6.637], [4.625, 6.351, 7.526], [8.202, 0.136, 6.153], [4.425, 3.103, 7.423], [7.179, 9.641, 5.341], [0.771, 4.534, 8.236], [8.822, 2.155, 8.382], [4.677, 1.736, 8.261], [6.006, 4.095, 9.868], [8.435, 2.931, 7.015], [2.494, 8.645, 9.912], [2.107, 6.345, 12.308], [2.696, 5.207, 11.333], [3.186, 1.09, 10.634], [1.352, 7.004, 6.267], [7.817, 1.752, 6.03], [5.42, 7.312, 5.18], [9.778, 3.491, 6.315], [10.479, 9.11, 10.2], [3.579, 0.453, 5.824], [9.607, 4.269, 11.973], [2.006, 3.444, 6.205], [3.986, 8.802, 10.575], [9.753, 10.49, 5.673], [1.272, 7.04, 7.901], [4.249, 8.453, 12.141], [5.799, 8.831, 5.746], [4.372, 10.405, 10.551], [2.869, 7.014, 5.719], [2.74, 1.238, 12.194], [7.788, 0.97, 8.796], [6.238, 1.427, 8.585], [0.658, 9.84, 6.169], [8.561, 4.741, 9.748], [2.009, 0.063, 5.614], [0.237, 6.12, 10.235], [0.725, 9.852, 7.778], [7.911, 0.501, 10.317], [0.688, 3.957, 13.981], [3.978, 0.544, 7.402], [3.627, 3.347, 6.027], [7.69, 0.164, 13.592], [0.208, 1.899, 12.281], [5.976, 8.555, 7.339], [4.214, 4.76, 5.428], [7.401, 4.099, 7.538], [1.723, 3.891, 11.471], [6.139, 10.048, 13.232], [1.799, 0.57, 9.896], [9.329, 5.539, 10.895], [1.266, 5.852, 9.006], [0.491, 3.514, 12.44], [4.205, 4.862, 11.714], [1.224, 9.643, 9.352], [8.816, 6.831, 11.594], [4.566, 9.791, 5.263], [4.319, 6.324, 5.923], [6.506, 7.378, 13.134], [2.676, 5.659, 9.762], [7.299, 4.474, 20.954], [9.887, 2.721, 22.052], [4.636, 9.723, 22.045], [1.533, 6.079, 14.347], [9.889, 9.721, 22.05], [8.74, 0.974, 22.478], [5.89, 6.222, 20.469], [3.169, 6.223, 20.665], [2.053, 4.474, 20.956], [5.505, 6.288, 18.333], [9.215, 5.772, 17.59], [2.894, 4.64, 16.899], [9.886, 6.22, 22.052], [5.93, 4.477, 22.428], [10.052, 0.186, 17.165], [6.838, 2.636, 16.727], [0.68, 7.976, 22.418], [4.604, 8.196, 18.274], [6.998, 7.815, 18.844], [2.053, 7.974, 20.948], [1.809, 7.881, 18.777], [8.739, 4.474, 22.48], [2.016, 9.724, 16.768], [0.68, 4.469, 22.426], [7.771, 4.578, 14.825], [1.91, 0.81, 18.819], [3.581, 8.329, 16.372], [3.057, 0.946, 17.235], [4.544, 10.137, 16.586], [7.302, 7.969, 20.95], [7.658, 1.56, 12.786], [3.166, 2.726, 20.668], [7.212, 1.058, 18.796], [4.6, 1.182, 18.492], [9.977, 8.122, 17.888], [0.642, 2.716, 20.47], [5.838, 2.796, 18.451], [8.42, 6.22, 20.658], [6.693, 6.184, 16.687], [5.887, 2.732, 20.469], [7.303, 0.974, 20.95], [3.166, 9.725, 20.657], [0.746, 9.644, 18.392], [5.929, 0.975, 22.417], [8.296, 1.037, 16.949], [5.778, 9.825, 18.312], [8.74, 7.967, 22.478], [9.466, 2.822, 16.546], [8.415, 2.726, 20.664], [3.49, 7.978, 22.475], [10.514, 7.22, 13.601], [4.637, 2.725, 22.055], [1.883, 4.776, 18.708], [2.05, 0.974, 20.951], [1.234, 1.013, 14.519], [3.489, 0.972, 22.476], [3.272, 5.013, 14.814], [0.638, 9.725, 20.464], [5.93, 7.974, 22.421], [8.182, 7.672, 17.108], [8.113, 4.311, 16.736], [3.489, 4.477, 22.485], [4.638, 6.224, 22.054], [0.551, 6.27, 18.312], [5.889, 9.72, 20.462], [4.011, 6.375, 16.862], [2.092, 7.828, 15.09], [7.079, 4.452, 18.756], [0.645, 6.219, 20.471], [6.514, 4.408, 12.496], [0.68, 0.969, 22.424], [8.412, 9.721, 20.668], [0.671, 2.631, 15.524], [5.6, 5.63, 14.426], [8.642, 8.002, 15.274], [2.458, 2.684, 16.472], [8.696, 9.578, 12.935], [5.104, 2.331, 11.624], [9.51, 10.38, 11.334], [6.256, 0.866, 11.444], [0.501, 7.772, 11.716], [4.566, 4.286, 18.067], [1.164, 5.669, 16.399], [8.212, 0.493, 15.056], [7.987, 3.462, 13.222], [8.48, 7.532, 13.354], [7.336, 9.634, 17.105], [4.758, 8.138, 14.724], [10.646, 9.248, 14.933]]}, "notes_on_the_results": {"known_limit": "Where our DFT code holds a lanthanide's 4f shell in the core, it uses pslibrary's PAW files with an added f projector. That projector was set by agreement with VASP, so a repeat in VASP isn't wholly independent. "}, "run_times": ["melt and quench of 2 cells with the learned potential PET-MAD, 64 runs (161 atoms): 2,188 to 4,863 s each on 4 vCPUs (AMD EPYC, Intel Xeon).", "r²SCAN relaxation in our DFT code, 128 runs (161 atoms): 121 to 919 s each on 16 vCPUs (AMD EPYC, Intel Xeon).", "HSE06 single point in our DFT code, 4 runs (161 atoms): 596 to 662 s each on 16 vCPUs (AMD EPYC)."]}